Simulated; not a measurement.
{"formula": "Sb2O2(SO4)", "space_group": "P2_12_12", "property": "refractive index and optical absorption", "method": {"name": "r²SCAN+rVV10 by independent particles, moved to HSE06's gap, without excitons, local fields, phonons or spin–orbit coupling", "program": "dft", "known_error": "In our tests on 54 crystals with direct gaps over 1.2 eV, it missed the refractive index measured below the gap by 3% on average, while Abbe numbers were about a quarter too high, and absorption near the edge was often only half the measured."}, "notes": ["Local fields would lower the index and the absorption most for light polarised perpendicular to its layers. In our tests on four layered semiconductors, that index less the one within the layers was 0.2 to 0.6 too high, so a large birefringence may be half the real one, and a small one many times too small or of the wrong sign. If p, d or f levels of Sb form a band edge, spin–orbit coupling mixes them, which can brighten a weak or forbidden transition, though not one that parity forbids.", "Coordinates of k are in the reciprocal axes of the conventional cell.", "The remaining notes are on the crystal's structure and ground state.", "The gap in r²SCAN+rVV10 is typically 20 to 30% too narrow, by our tests.", "With spin–orbit coupling a gap in r²SCAN+rVV10 is usually too narrow, so it needn't be nearer the real one than the gap without."], "caution": "Some of these results are doubtful; see the notes after them.", "values": {"refractive_index_at_long_wavelengths": 1.91, "electronic_permittivity": 3.65, "refractive_index_at_589_nm": 1.95, "refractive_index_at_589_nm_by_polarisation": {"along a": 1.96, "along b": 1.98, "along c": 1.91}, "birefringence_at_long_wavelengths": 0.062, "birefringence_at_589_nm": 0.071, "abbe_number": 31, "onset_of_direct_absorption_at_1_per_μm_eV": 5.35, "onset_above_band_gap_eV": 0.14, "onset_of_direct_absorption_at_10_per_μm_eV": 5.4, "direct_absorption_at_589_nm_per_μm": 0, "efficiency_of_an_ideal_solar_cell_0.5_μm_thick_by_direct_absorption_percent": 0.0}, "structure": {"cell": {"a": 4.993, "b": 10.84, "c": 4.956}, "sites": [["Sb", "4c", 0.1338, 0.3143, 0.2059], ["S", "2a", 0, 0, 0.191], ["O", "4c", 0.0074, 0.7497, 0.8648], ["O", "4c", 0.0432, 0.1089, 0.3636], ["O", "4c", 0.239, 0.9824, 0.0154]], "relaxed_in": "r²SCAN+rVV10", "starting_structure": "a guess, made by putting other elements into another crystal's structure, and relaxing or resizing it with learned potentials"}, "ground_state": {"method": "r²SCAN+rVV10", "program": "dft", "energy_above_hull_meV_per_atom": 0, "magnetic_order": "none"}, "notes_on_the_results": {"notes": ["Every transition is moved up by 0.79 eV, which makes the least direct gap 5.35 eV, as in HSE06. The band gap in HSE06 is 5.22 eV, and without phonons nothing is absorbed between the two.", "The transition across r²SCAN+rVV10's least direct gap, at a point near k = (0.24, 0, 0.38), is weak: its Kane energy 2|p|²/m is 0.99 eV, as a mean over polarisations (0.00 along a, 2.8 along b and 0.16 along c). The first transition at that point whose mean Kane energy is 1 eV or more lies 0.30 eV higher. But absorption is strong just above that gap, so the transition across the least direct gap doesn't describe the edge.", "The polarisations' onsets lie close together: their spread, from where one reaches 1 per μm to where all do, is 0.03 eV.", "Up to 12 eV, the mean ε₂, smoothed, has peaks of 5.1 at 6.2 eV, 4.6 at 7.0 eV and 4.4 at 7.9 eV.", "Spin–orbit coupling, which is left out, narrows the least direct gap by 0.10 eV, and may move the onsets by as much.", "The onsets share the error of HSE06's gap. In our tests on crystals other than halides to which it gave 4 to 6 eV, HSE06 missed 14 measured band gaps by 0.4 eV on average, nearly always too narrow, and 28 edges of absorption by as much, either way."]}, "run_times": {"this_property": ["HSE06 single point with band energies (18 atoms, 18 k-points, bands at 3 k-points): 63 s on 16 vCPUs (AMD EPYC).", "r²SCAN+rVV10 single point with independent-particle optics, 2 runs (18 atoms, 64 k-points): 63 s (1 k-point for the optics, 36 empty bands) and 16 min (57 empty bands) on 4 vCPUs (AMD EPYC).", "Together these used 84 vCPU-minutes."]}}